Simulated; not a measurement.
{"formula": "ZnTiO3", "space_group": "R-3c", "property": "relaxed structure and formation energy", "method": {"name": "r²SCAN", "program": "dft", "known_error": "On oxides and halides in our tests, it missed measured formation enthalpies by 0.07 eV per atom and volumes by 1% on average. Its competing phases and elements may have used one too. Put on one zero, their energies agreed within 0.13 meV per atom in nine of ten, but about one magnetic run in fifty ended in another state."}, "notes": ["The hull is built from a list of measured and predicted phases of these elements, in the same method. Most of those were relaxed by a learned potential and then loosely by DFT, which in a few left the potential's cell as it was.", "In our tests the cohesive energies of 22 transition metals missed by 0.4 eV per atom on average, and a compound carries its elements' errors in proportion.", "The formation energy is relative to hcp Zn, ω-Ti (lower in r²SCAN than its usual form) and O₂ molecules.", "The gap in r²SCAN is typically 20 to 30% too narrow, by our tests."], "structure": {"cell": {"a": 5.123, "c": 13.504}, "sites": [["Zn", "6a", 0, 0, 0.25], ["Ti", "6b", 0, 0, 0], ["O", "18e", 0.376, 0, 0.25]], "relaxed_in": "r²SCAN", "before_relaxation": {"source": "a guess, made by putting other elements into a known structure and scaling its cell", "space_group": "R-3c", "cell": {"a": 5.245, "c": 13.267}, "sites": [["Zn", "6a", 0, 0, 0.25], ["Ti", "6b", 0, 0, 0], ["O", "18e", 0.415, 0, 0.25]]}}, "values": {"formation_energy_eV_per_atom": -2.597, "energy_above_hull_meV_per_atom": 67, "cohesive_energy_eV_per_atom": 5.53, "band_gap_eV": 2.77, "gap_is_direct": false, "least_direct_gap_eV": 2.86, "density_g_per_cm3": 5.23, "volume_Å3_per_atom": 10.23, "magnetic_order": "none", "dimensions_of_bonding": 3, "is_polar": false, "nearest_neighbours_Å": {"Zn–O": 1.93, "Ti–O": 1.96}, "neighbours": {"Zn": "9 O (3 at 1.93 and 6 at 2.77 Å) [ZnO₃ trigonal plane; 3 more O at 3.20 Å]", "Ti": "6 O at 1.96 Å [TiO₆ octahedron]", "O": "3 Zn (1 at 1.93 and 2 at 2.77 Å) and 2 Ti at 1.96 Å"}, "shortest_distances_of_other_pairs_Å": {"Zn–Ti": 3.16, "Zn–Zn": 3.72, "Ti–Ti": 3.72}, "lowest_mixture_of_other_formulas": [{"formula": "Zn2Ti3O8", "space_group": "P4_332", "share_of_atoms": 0.867, "formation_energy_eV_per_atom": -2.822, "structure_is_from": "the Materials Project"}, {"formula": "ZnO", "space_group": "P6_3mc", "share_of_atoms": 0.133, "formation_energy_eV_per_atom": -1.636, "structure_is_from": "the Materials Project"}], "energy_above_that_mixture_meV_per_atom": 67}, "measured": ["Measured on ZnTiO3 (R-3): band gap 3.06 eV.", "Measured on ZnTiO3 (R-3): band gap 3.1 eV.", "Measured on ZnTiO3 (R-3): density 5.16 g/cm³.", "Measured on ZnTiO3 (R-3): density 5.12 g/cm³ (298 K).", "Measured on ZnTiO3 (R-3): formation enthalpy -309.1 kcal/mol (298 K).", "Measured on ZnTiO3 (R-3): formation enthalpy -309.1 kcal/mol, or -2.681 eV/atom (298 K)."], "notes_on_the_results": {"notes": ["DFT reaches this structure both by itself and after a learned potential has taken the relaxation's first steps. No distortion of lower symmetry was looked for, except any that an order of spins or orbitals brings, so the crystal may be unstable against one.", "Through its 9 O, Zn shares faces with 2 Ti, edges with 6 Zn and 6 Ti, and corners with 6 Zn. Through its 6 O, Ti shares faces with 2 Zn, edges with 6 Zn, and corners with 6 Ti (Ti–O–Ti 142°).", "Another structure of this formula, one from the Materials Project in space group R-3, lies 58 meV per atom below the crystal. That structure has a formation energy of −2.655 eV per atom and 10.3 Å³ per atom, and is listed with 10 atoms in its primitive cell. On its own mesh of k-points, that structure's gap is 3.5 eV in r²SCAN. The Materials Project or the COD lists a sample in that space group.", "No moments survive from a start with parallel spins.", "The band gap is indirect, from a point near k = (0.01, 0.03, 0.48) to the zone-boundary point k = (0, 0.5, 1). The least direct gap lies at a point near k = (0, 0.06, 0.22). Here k is in the reciprocal axes of the conventional cell."]}, "run_times": {"relaxation_and_ground_state": ["The learned potential PET-MAD, first guess at the structure, which DFT may not use (10 atoms): 11 s on 4 vCPUs (AMD EPYC).", "r²SCAN single point, 3 runs (10 atoms): from 7 s (108 k-points, spin-polarised) to 10 s (432 k-points) on 4 vCPUs (AMD EPYC), summing to 24 s.", "r²SCAN relaxation, 2 runs (10 atoms): 7 s (108 k-points, 5 steps) and 16 s (4×4×4 k-mesh, 6 steps) on 4 vCPUs (AMD EPYC).", "r²SCAN single point with band energies, 4 runs (10 atoms, 108 k-points): from 5 s (bands at 11 k-points) to 18 s (bands at 66 k-points) on 4 vCPUs (AMD EPYC), summing to 43 s.", "Together these used 6.7 vCPU-minutes."]}}